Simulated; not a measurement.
{"fragment": "Al(CH3)ClI", "formula": "AlCH3ClI", "face": "Al₃Ti(110)", "about": "Part of a network of reactions for the thermal atomic layer deposition of Al3Ti on itself. The slab was cut from the crystal at rev-vdW-DF2's lattice (a = 3.833, c = 8.610 Å), and is 8.1 Å thick, with its lowest 57% of atoms held and Al outermost. In rev-vdW-DF2 it had the lowest surface energy of 23 endings of 9 low-index faces that aren't polar, each in its smallest cell, at chemical potentials midway between those of the film's equilibria with its two neighbouring solids. In rev-vdW-DF2's tests of this slab with Cl, CO and an adatom, a finer k-mesh than the energies' moved an energy of adsorption by up to 0.03 eV (1.9%), a wider cell (where the site was the same) by 0.007 eV (0.5%), and more held layers by 0.07 eV (4.5%), where the percentages are of those energies' mean size.", "method": "Plane-wave PAW DFT. rev-vdW-DF2 made the structures and vibrations, from starts that learned potentials proposed, and r²SCAN+rVV10, optB88-vdW and RPBE are single points on those structures. optB88-vdW is close kin to rev-vdW-DF2, so their agreement shows little, and RPBE has no dispersion, so it binds large fragments too weakly. A star marks what is adsorbed. Each fragment is alone in its cell on a clean face, where a film that grows is crowded and rough. Energies are electronic, with no zero-point energy unless they say so. The slab is Al66Ti18, with its lowest 48 atoms held, in a cell of 1.40 nm² by 25 Å, with a dipole correction. Its k-mesh is 2×2 shifted for structures and 3×3 shifted for energies, which are extrapolated from a Gaussian smearing of 0.2 eV. Each energy had a search for lower electronic states. rev-vdW-DF2's also tested for a magnet, and the other methods have spin only where it found one. Free molecules and solids were relaxed in rev-vdW-DF2 too, in cells and meshes of their own, and each method has one cutoff for them and the slab. Atoms count as bonded within 1.22 times the sum of their covalent radii plus 0.1 Å, and hollows of different stacking aren't told apart. Wavenumbers are with the slab held still, so by the reduced mass the stretch of a bond to one of its atoms is too low, by up to about half where that atom is much the lighter.", "search": "The learned potential PET-MAD relaxed 112 starts, which were made by docking it at random sites. It then tried 64 changes to the lowest. Another learned potential relaxed 144 more starts. DFT relaxed 5 of the proposed structures.", "known_errors": ["Against 9 binding energies of H, O and small molecules on Ru, Rh and Ir, derived from measurements, the mean absolute error was 0.33 eV (29% of the mean size) in rev-vdW-DF2, 0.49 (43%) in r²SCAN+rVV10, 0.33 (29%) in optB88-vdW and 0.29 (25%) in RPBE. In rev-vdW-DF2, all of them were too strong. RPBE's error is mostly that of NH₃ and two alkanes, which it binds too weakly or not at all. In rev-vdW-DF2, 7 differences between them of over 0.2 eV (0.61 on average) were 25% off, and 100% had the right sign. So rev-vdW-DF2 missed our pass mark (0.2 eV and 25%, with differences under 50% off and 85% right in sign). Trends between faces are barely tested. No measured case had a halogen, a precursor or a large ligand, or was on Mo or a compound.", "In all 26 whole reactions that were checked against tabulated enthalpies (of metal halides, carbonyls and RuO₄), all four methods put the way from the gaseous precursor to the film too far uphill, by a mean 1.6 to 1.9 eV a molecule (47% to 57% of the mean size). Their spread doesn't show this error, and how it's shared among the steps is unknown.", "A random 75 early fragments were searched again, about three times as hard and from another seed. In rev-vdW-DF2 that found a state over 0.1 eV lower (3% of a mean formation energy) in 6 of them, by at most 0.8 eV. The larger ones among them had had about 50 to 65 starts on PET-MAD, where later ones have 112."], "first_starts_that_became_something_else_on_PET-MAD": {"Al(CH3)Cl* + I*": 42}, "adsorption_energy_eV": {"reaction": "Al(CH3)ClI(g) → Al(CH3)ClI*", "rev-vdW-DF2": -1.89, "r²SCAN+rVV10": -1.99, "optB88-vdW": -1.88, "RPBE": -0.99, "range": "1.00 eV, 59% of their mean size (0.11 eV without RPBE)", "signs": "agree"}, "formation_energy_eV": {"reaction": "Al(solid) + CH4(g) + HCl(g) + HI(g) → Al(CH3)ClI* + 1.5 H2(g)", "rev-vdW-DF2": -3.3, "r²SCAN+rVV10": -3.42, "optB88-vdW": -3.52, "RPBE": -2.32, "range": "1.20 eV, 38% of their mean size (0.22 eV without RPBE)", "signs": "agree"}, "desorption": {"about": "Whole, by detailed balance with an ideal gas, assuming that every collision sticks with no barrier, on 15 sites a nm². It may react sooner. The adsorbate's atoms vibrate harmonically on a rigid slab, with imaginary modes and those under 50 cm⁻¹ raised to that, which understates the entropy of what is loosely bound.", "°C": [200, 300, 400], "rev-vdW-DF2_zero_point_change_on_adsorbing_eV": -0.0, "free_energy_of_adsorption_at_10_Pa_eV": {"rev-vdW-DF2": [-0.54, -0.27, 0.0], "r²SCAN+rVV10": [-0.63, -0.36, -0.09], "optB88-vdW": [-0.52, -0.25, 0.02], "RPBE": [0.36, 0.63, 0.9]}, "log10_rate_constant_per_s": {"rev-vdW-DF2": [-2.0, 1.4, 3.7], "r²SCAN+rVV10": [-3.0, 0.5, 3.0], "optB88-vdW": [-1.8, 1.5, 3.8], "RPBE": [7.6, 9.3, 10.4], "range": [10.6, 8.8, 7.4], "range_without_RPBE": [1.2, 1.0, 0.8]}}, "in_rev-vdW-DF2": {"bonded": "Al to 4 Al and 1 Ti; Cl to 1 Al; I to 1 Al", "bonds_to_the_slab_Å": {"Al1–Ti(s)": [2.78], "Al1–Al(s)": [2.96, 2.98, 2.99, 3.01], "Cl6–Al(s)": [2.34], "I7–Al(s)": [2.71]}, "own_bonds_Å": {"Al1–C2": 1.98, "C2–H3": 1.1, "C2–H4": 1.1, "C2–H5": 1.1, "Al1–Cl6": 2.43, "Al1–I7": 2.92}, "bader_charge_e": -1.04, "bader_charges_e": {"Al1": 1.26, "C2": -0.7, "H3": -0.01, "H4": -0.02, "H5": 0.01, "Cl6": -0.88, "I7": -0.71}, "work_function_eV": {"clean": 4.3, "with_it": 4.66}, "d_band_centre_of_the_bonded_atoms_when_clean_eV": 1.23, "largest_move_of_a_slab_atom_Å": 0.13, "wavenumbers_cm-1": "17 36 51 75 97 102 131 134 166 176 204 269 596 637 648 1168 1385 1387 2919 2991 3007", "poses_and_their_eV_above_it_on_the_structures_mesh": [["Al to 4 Al and 1 Ti; Cl to 1 Al; I to 1 Al", 0.0], ["Al to 3 Al and 1 Ti; Cl to 1 Al; I to 1 Al", 0.25]], "structure_Å": "Al1 0.00 0.00 1.54; C2 -1.41 -0.04 2.92; H3 -1.91 -1.02 2.97; H4 -2.19 0.72 2.74; H5 -0.97 0.16 3.91; Cl6 1.40 1.77 2.43; I7 1.61 -2.07 2.82; Ti(s) 0.11 -0.03 -1.24; Al(s) -1.26 -2.19 -0.06; Al(s) 1.52 2.14 0.12; Al(s) 1.51 -2.18 0.11; Al(s) -1.26 2.13 -0.08"}, "doubts": ["Some of these results are doubtful; see the notes after them."], "notes_on_the_results": {"doubts": ["In DFT 1 of its 5 starts didn't stay whole, and the lowest of those became Al(CH3)Cl* + I*, so this minimum may be a high and short-lived one, whose energy is no guide to how strongly the face binds it."]}, "run_times": ["a search for a fragment's poses with the learned potential PET-MAD (91 atoms): 413 s on 16 vCPUs (AMD EPYC).", "relaxations with a learned potential, and not DFT (91 atoms): 20 s on one shared H100.", "rev-vdW-DF2 relaxation of a slab, 6 runs (84 to 91 atoms): 22 to 306 s each on 16 vCPUs (AMD EPYC, Intel Xeon).", "rev-vdW-DF2 single point on a slab, with a search for lower electronic states, 3 runs (84 to 91 atoms): 16 to 228 s each on 16 vCPUs (AMD EPYC).", "r²SCAN+rVV10 single point on a slab, with a search for lower electronic states, 2 runs (84 to 91 atoms): 87 to 100 s each on 16 vCPUs (AMD EPYC).", "optB88-vdW single point on a slab, with a search for lower electronic states, 2 runs (84 to 91 atoms): 23 to 41 s each on 16 vCPUs (AMD EPYC).", "RPBE single point on a slab, with a search for lower electronic states, 2 runs (84 to 91 atoms): 21 to 76 s each on 16 vCPUs (AMD EPYC, Intel Xeon).", "rev-vdW-DF2 force constants of an adsorbate by finite differences in the DFT code, 2 runs (91 atoms): 295 to 667 s each on 16 vCPUs (AMD EPYC, Intel Xeon)."]}